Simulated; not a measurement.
{"material": "amorphous Ta₇₈Si₂₂ oxide", "nominal_atomic_percent": {"O": 70.5, "Si": 6.49, "Ta": 23.01}, "how_its_cells_were_made": "The learned potential PET-MAD-S 1.6 cooled 6 melts of about 100 atoms (starting temperature 4100 to 4500 K) at 90 to 98 K/ps, with its pressure corrected to DFT's, to 45% of their starting temperature, and then to 300 K in a few ps. VASP, in r²SCAN+rVV10 without spin, then relaxed each glass's atoms and volume at 0 K. Springs kept the hot anions from pairing. So fast a quench leaves more disorder than a real glass has, and the composition may really crystallise or unmix.", "cell": "Number 5 of 6. One cell's values scatter about the glass's.", "atoms_in_the_cell": {"O": 72, "Si": 6, "Ta": 24}, "structure": {"method": "A learned potential's quench, last relaxed in r²SCAN+rVV10 by our DFT code.", "cubic_cell_side_angstrom": 11.3, "positions_angstrom": {"O": [[11.15, 3.59, 3.94], [8.01, 6.1, 3.19], [3.01, 3.29, 8.46], [1.9, 3.17, 5.69], [9.44, 0.69, 10.45], [6.58, 3.17, 4.65], [5.84, 7.92, 2.06], [6.7, 10.2, 0.4], [4.73, 9.48, 9.44], [5.12, 0.47, 2.0], [8.8, 5.6, 0.63], [8.16, 7.95, 0.91], [7.39, 1.17, 6.38], [5.33, 0.61, 4.81], [2.36, 7.74, 0.72], [1.32, 5.26, 8.08], [8.87, 2.03, 8.32], [6.79, 6.02, 5.92], [3.33, 5.0, 4.58], [4.31, 2.69, 3.76], [5.87, 7.85, 7.72], [10.67, 6.22, 4.13], [2.74, 0.88, 0.52], [1.99, 9.62, 4.39], [11.0, 7.78, 7.83], [9.07, 5.77, 7.29], [4.78, 2.67, 6.42], [7.86, 3.51, 10.67], [5.85, 2.48, 9.01], [5.69, 5.24, 3.01], [10.44, 10.83, 7.93], [1.74, 5.37, 10.65], [9.12, 10.41, 5.5], [8.92, 4.37, 4.96], [3.59, 5.55, 7.27], [9.6, 9.14, 10.43], [2.64, 0.81, 3.6], [9.19, 2.54, 1.51], [0.58, 1.05, 5.25], [8.53, 8.42, 7.18], [0.52, 2.01, 7.7], [10.96, 1.12, 2.62], [11.27, 4.86, 6.23], [6.24, 5.61, 0.2], [7.51, 10.97, 9.22], [8.98, 11.1, 1.45], [4.04, 9.45, 0.95], [4.17, 9.73, 3.39], [3.26, 0.74, 9.34], [2.15, 2.99, 2.52], [8.44, 1.07, 3.67], [3.81, 9.67, 6.44], [11.01, 8.59, 5.27], [2.8, 0.89, 6.61], [1.45, 10.22, 1.77], [4.43, 3.23, 1.35], [3.41, 7.09, 9.56], [1.59, 6.79, 5.49], [4.34, 4.44, 10.2], [6.6, 5.22, 8.57], [1.15, 7.58, 2.99], [10.29, 5.75, 9.79], [10.56, 3.05, 10.09], [2.08, 9.93, 10.25], [2.75, 5.56, 1.98], [11.19, 4.62, 1.15], [6.95, 10.1, 3.41], [8.07, 7.15, 9.48], [11.08, 7.29, 0.51], [5.38, 0.3, 7.81], [0.71, 0.78, 10.15], [6.58, 9.93, 6.18]], "Si": [[1.42, 1.78, 6.41], [9.34, 1.11, 2.32], [2.18, 0.27, 10.43], [10.46, 4.77, 4.81], [0.46, 7.4, 4.47], [5.29, 2.24, 4.96]], "Ta": [[3.01, 5.26, 9.16], [7.52, 11.16, 4.94], [2.45, 8.98, 2.36], [0.89, 2.06, 3.63], [10.79, 5.96, 7.99], [2.2, 5.1, 6.12], [3.44, 8.72, 10.56], [5.76, 9.9, 1.98], [10.08, 9.35, 6.8], [3.66, 1.64, 1.97], [1.15, 6.04, 0.95], [3.95, 4.47, 2.86], [9.63, 3.83, 0.21], [7.06, 6.57, 1.62], [7.47, 6.83, 7.71], [5.3, 9.65, 7.52], [3.35, 10.71, 4.84], [7.2, 1.23, 8.24], [10.59, 1.36, 9.04], [8.48, 10.51, 10.97], [4.06, 1.85, 8.02], [7.19, 4.96, 4.5], [9.41, 7.24, 10.9], [6.24, 4.3, 10.09]]}}, "density": {"method": "The volume that VASP's r²SCAN+rVV10 gave after the learned potential's quench.", "known_error": "It was 4% from the measured density (root mean square) in 45 oxide glasses and dense films.", "g_per_cm3": 6.52}, "thermal_conductivity": {"method": "Calculated by the harmonic theory of Allen and Feldman, in r²SCAN+rVV10 without spin, by our plane-wave PAW DFT code. That relaxed the cell's atoms again at its volume, to 0.003 eV/Å, and found its force constants by perturbation theory, at 500 eV and Γ. They were interpolated to 4×4×4 wavevectors, with the long-ranged forces of the Born charges. A mode's diffusivity sums its couplings to the others by the heat flux, and we gave that sum's delta function a Gaussian's standard deviation of 1.1 meV, which is four spacings of the lower half of the modes. The modes have Bose–Einstein statistics, and the structure is frozen at every temperature. Anharmonicity, the long free paths of sound waves, any electrons' heat and a film's interfaces are left out.", "known_error": "It usually reads low, and it failed its check on films. For about 55 bulk oxide glasses at room temperature, it gave a median 0.8 of the measured value, and 0.65 to 1.1 for eight in ten. About a quarter of those were measured as diffusivities, which we multiplied by our own heat capacities. For 19 oxide and nitride films the median was 0.8 too, but that range was 0.5 to 1.6, and it predicted the changes between one laboratory's films no better than assuming none. In–Zn and In–Ga–Zn oxides read 0.45 to 0.75, and no oxide of Hf or Zr could be checked. Other temperatures are nearly unchecked, and the cold values can be much lower still, as Si₃N₄'s was at 100 K.", "at_300_k_w_per_m_k": 0.654, "along_x_y_and_z_at_300_k_w_per_m_k": [0.654, 0.645, 0.662], "by_temperature_w_per_m_k": {"100 K": 0.353, "150 K": 0.467, "200 K": 0.548, "250 K": 0.608, "300 K": 0.654, "400 K": 0.717, "500 K": 0.757, "600 K": 0.782}}, "dielectric_response": {"method": "Perturbation theory in r²SCAN+rVV10 by our DFT code, on a shifted 2×2×2 mesh, with the ions' part from the harmonic modes at Γ. One soft mode can dominate that part in a cell.", "known_error": "These weren't themselves checked against measurements. In 356 oxide cells both constants were a median 2% above those of a method in VASP, whose static constant erred by about 25% against measured oxides. That one was 1.6 to 1.8 times too high for five of nine films with much La or Zr, and only 0.4 to 0.6 of the four highest measured constants, those of Nb₂O₅, SrTa₂O₆, LaLuO₃ and a bismuth borate.", "electronic_dielectric_constant": 3.85, "static_dielectric_constant": 17.9, "mean_born_charges_e": {"O": -2.37, "Si": 4.09, "Ta": 6.09}}, "run_times": ["r²SCAN+rVV10 relaxation, perturbation theory with a field and Allen–Feldman sums in our DFT code (102 atoms): 623 s on 16 vCPUs (AMD EPYC)."]}